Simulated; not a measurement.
{"formula": "Sc4SnTe4", "space_group": "C2/m", "property": "electric field gradients and quadrupole couplings", "method": {"name": "r²SCAN+rVV10", "program": "dft", "known_error": "In our tests on 74 crystals, 83 quadrupole couplings of various elements lay typically 10% from the measured ones, and within 25% four times in five, though small ones can be far off."}, "notes": ["The gradients are for atoms at rest. Vzz is the tensor's principal value of largest size. A coupling is the size of eQVzz/h, for the isotope's tabulated quadrupole moment Q (Stone, IAEA, INDC(NDS)-0833, 2021). A site's number counts its element's sites in the structure's order.", "Spin–orbit coupling is left out, which can move the gradients at and beside Sn and Te. In our tests it moved some heavy elements' by next to nothing, and Bi's in Bi₂Se₃ by over half."], "caution": "Some of these results are doubtful; see the notes after them.", "values": {"sites": {"Sc1": {"Vzz_1e21_V_per_m2": -0.92, "asymmetry": 0.09, "Vzz_axis": "along its bonds to Sn and Te", "isotope": "45Sc", "quadrupole_coupling_size_MHz": 4.91, "highest_NQR_line_MHz": 1.05}, "Sc2": {"Vzz_1e21_V_per_m2": 0.33, "asymmetry": 0.57, "Vzz_axis": "at 78° to its shortest bond (to Sn)", "isotope": "45Sc", "quadrupole_coupling_size_MHz": 1.74, "highest_NQR_line_MHz": 0.36}, "Sn": {"Vzz_1e21_V_per_m2": 2.56, "asymmetry": 0.08}, "Te1": {"Vzz_1e21_V_per_m2": -6.41, "asymmetry": 0.21}, "Te2": {"Vzz_1e21_V_per_m2": 3.6, "asymmetry": 0.1}}}, "structure": {"cell": {"a": 13.819, "b": 4.119, "c": 10.163, "beta": 120.09}, "sites": [["Sc", "4i", 0.1973, 0, 0.3013], ["Sc", "4i", 0.4034, 0, 0.0989], ["Sn", "2a", 0, 0, 0], ["Te", "4i", 0.1978, 0, 0.7984], ["Te", "4i", 0.3989, 0, 0.5986]], "relaxed_in": "r²SCAN+rVV10", "starting_structure": "a calculated one from the Alexandria database"}, "ground_state": {"method": "r²SCAN+rVV10", "program": "dft", "energy_above_hull_meV_per_atom": 24, "magnetic_order": "none"}, "notes_on_the_results": {"notes": ["At Sn, Te1 and Te2, a coarser mesh of k-points may change the gradient by up to a quarter, or by 0.04 × 10²¹ V/m² where it is small."]}, "run_times": {"this_property": ["r²SCAN+rVV10 single point with electric field gradients, 2 runs (9 atoms): 21 s (800 k-points) and 37 s (1,701 k-points) on 16 vCPUs (AMD EPYC)."]}}